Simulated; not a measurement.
{"material": "amorphous SiO₂/largely crystalline HfO₂ with an oxide layer of 75% Ba and 25% Dy", "family": "dipole layers between amorphous silica and largely crystalline hafnia", "design": {"dopant": "Ba", "codopant": "Dy", "share": 25}, "added_cations_1e14_per_cm2": {"Ba": 5.44, "Dy": 1.81}, "method": "Learned potentials made this structure. NEP89 quenched the two films, and PET-MAD relaxed them, and then, with every mass set to 25 u, melted the middle of the stack at 5000 K, held it at 3200 K for 4.5 ps, cooled it to 1400 K in 9 ps and then to 100 K, and relaxed it. r²SCAN in our DFT code at 500 eV (PAW, Γ point, dipole correction) then relaxed it for up to 12 steps, towards 0.12 eV/Å. Atoms tagged 0 stayed where the potentials put them, and those tagged 2 moved as one body. The undoped stacks' and crystalline oxides' values were calculated beforehand in our DFT code, with the same PAW files. A threshold shift is the vacuum step of a blank, which is the same stack with a layer of HfO₂, less this stack's. The learned potential is poor for open 4f shells, so it melted Y in place of Dy, and only the DFT relaxation tells the two apart. There Dy is trivalent, with its 4f electrons held in the core, so their levels are left out of the gap.", "check_against_measurements": "This method missed its check: for six elements, differences between mean shifts were 0.32 V off, where 0.25 was allowed and predicting no change gives 0.44. That supports a large change's direction, and not its size. The other quantities are unchecked. No measured shift was compared for Ba. Measured with Dy alone, in other stacks: about −0.25 V from a 1 nm cap, of which an unknown share reached the interface (Van Elshocht et al., Journal of Vacuum Science and Technology B 27, 209, 2009).", "limits": "There is no silicon channel, gate metal or fixed charge, and the layer was put at the interface by hand. The potentials have no explicit long-range electrostatics. PET-MAD's energies favour large dipoles more than r²SCAN's do, so it probably exaggerates differences between layers. The slab's free faces can set its gap. The melt's height is fixed by an assumed volume for each oxide, which the added thickness mostly repeats.", "note": "This is one small glass. Its step scatters from glass to glass by 0.6 to 1.2 V, depending on the layer, so only the mean of many is a prediction. A state's shares are as our DFT code divides it among the atoms, and another division would give other shares.", "caution": "Some of these results are doubtful; see the notes after them.", "zero_of_the_shifts": "The blank only adds HfO₂ to HfO₂, which should shift nothing, yet its vacuum step lies 0.26 ± 0.05 V from that of the stack with no layer, for an unknown cause. So the zero of these shifts is unsure by about that much, and those from the blank were mostly more negative than the measured ones.", "threshold_shift_of_all_cells_V": {"mean": -1.202, "standard_error": 0.08, "cells": 128, "mean_from_the_stack_with_no_layer": -0.937}, "r2SCAN": {"vacuum_step_hafnia_less_silica_eV": -0.447, "slab_gap_eV": 3.983, "highest_filled_state_shares": {"O": 0.96, "Si": 0.0, "Hf": 0.03, "Ba": 0.01, "Dy": 0.0}, "lowest_empty_state_shares": {"O": 0.64, "Si": 0.22, "Hf": 0.01, "Ba": 0.09, "Dy": 0.05}, "threshold_shift_V": -0.607, "largest_force_left_eV_per_angstrom": 0.094, "dopants": {"Ba": {"effective_coordination_number": 5.77, "oxygen_bond_angstrom": 2.718, "share_of_its_oxygens_on_Si": 0.52, "share_of_its_oxygens_on_Hf": 0.59}, "Dy": {"effective_coordination_number": 4.31, "oxygen_bond_angstrom": 2.229, "share_of_its_oxygens_on_Si": 0.56, "share_of_its_oxygens_on_Hf": 0.33}}, "Si_O_Si_bridges": 41, "oxygens_on_one_Si": 14, "O_O_bonds": 0}, "structure_from_the_learned_potentials": {"cell_angstrom": [10.5, 10.5, 30.0], "elements": "O Si O O O Si Si Si Si O O Si O O Si O O Si O O O Si O O O O O Si Si Si O O O O O Si O Si O Si O O O Si Si O O O Si Si O O Si O Si O O O O O O Si O O Si O O O O O O Si Hf O O Hf O Hf O Hf O O Hf O Hf O O O O O Hf Hf Hf O O Hf O O O Hf O Hf O Hf O O O O Hf Hf Hf Hf O Hf O O O Hf O O O O O Hf O Hf O O O O Hf O O O O Hf O O O O O Hf O O Ba O Ba O Ba Ba O O Dy O Dy Ba Ba O O O O", "tags": "00010110100001111010110111100011010001011100000110011110100001100101011122221121112222111111222122112222111122111222211221212211111221112122221111111111111111111", "positions_angstrom": [[9.705, 2.914, 5.46], [5.353, 4.503, 6.871], [2.316, 9.972, 5.985], [4.954, 4.26, 10.721], [0.91, 6.389, 7.801], [8.346, 5.723, 11.845], [6.134, 1.56, 17.752], [0.956, 6.766, 6.201], [9.64, 6.707, 14.076], [6.154, 0.969, 8.066], [7.594, 1.298, 5.898], [10.492, 2.656, 8.61], [0.578, 3.699, 7.515], [7.631, 9.072, 10.071], [3.975, 3.753, 9.516], [1.328, 6.836, 10.315], [1.954, 9.978, 10.552], [9.18, 1.547, 6.237], [5.079, 10.271, 10.392], [6.654, 5.392, 6.492], [1.377, 4.631, 11.908], [1.265, 8.552, 16.874], [1.204, 1.643, 8.988], [1.372, 9.842, 15.899], [7.124, 4.798, 11.384], [7.588, 1.989, 18.384], [9.447, 4.631, 12.178], [7.882, 5.614, 7.497], [3.874, 9.891, 6.521], [2.011, 6.292, 8.986], [8.165, 6.441, 13.29], [6.198, 6.632, 9.909], [5.508, 2.968, 6.354], [0.255, 6.976, 12.784], [10.183, 0.298, 5.887], [0.75, 9.684, 6.45], [4.953, 0.424, 5.819], [7.596, 7.48, 9.689], [9.308, 1.839, 7.835], [1.472, 6.333, 11.868], [9.96, 10.334, 10.057], [2.83, 6.986, 12.396], [0.666, 5.363, 5.378], [6.073, 1.426, 6.501], [3.725, 6.947, 6.684], [9.153, 5.271, 6.652], [5.13, 4.514, 8.492], [2.62, 4.683, 9.332], [0.037, 3.68, 11.533], [10.303, 4.247, 6.194], [4.221, 5.457, 6.226], [10.24, 3.521, 9.956], [0.954, 0.053, 9.44], [8.789, 10.36, 12.358], [6.321, 4.942, 9.932], [3.804, 10.355, 8.086], [10.214, 2.201, 12.203], [2.442, 7.147, 5.748], [4.506, 8.368, 6.447], [0.769, 9.697, 8.084], [0.193, 8.203, 5.984], [8.627, 1.57, 12.304], [7.964, 1.374, 10.767], [7.91, 7.113, 8.148], [4.909, 0.551, 9.035], [9.496, 8.074, 14.887], [7.689, 4.542, 8.718], [4.125, 2.155, 9.3], [3.37, 6.848, 8.28], [1.891, 7.16, 16.325], [8.695, 6.808, 10.693], [8.502, 10.309, 10.687], [0.916, 6.522, 24.183], [0.908, 2.52, 22.615], [0.916, 5.045, 22.799], [4.414, 1.268, 24.196], [0.834, 3.043, 19.341], [0.949, 8.311, 19.913], [2.666, 5.372, 24.615], [0.895, 1.65, 20.64], [2.353, 8.75, 18.126], [0.761, 6.331, 19.629], [6.164, 3.931, 23.089], [6.166, 0.12, 24.622], [0.913, 1.265, 24.195], [7.912, 10.299, 22.801], [5.16, 1.288, 19.106], [1.15, 0.008, 19.444], [2.724, 3.875, 21.043], [7.31, 5.31, 16.239], [3.912, 7.349, 17.385], [3.285, 10.437, 19.08], [7.915, 6.521, 24.186], [4.411, 7.769, 22.608], [0.914, 10.3, 22.794], [6.098, 5.02, 17.664], [2.663, 2.562, 24.57], [7.91, 2.522, 22.61], [4.298, 5.356, 16.557], [8.0, 9.144, 20.108], [6.167, 7.811, 24.563], [7.914, 1.27, 24.194], [4.415, 10.296, 22.807], [2.664, 3.93, 23.094], [1.864, 4.324, 17.337], [4.622, 8.956, 18.884], [2.751, 8.831, 20.832], [3.551, 2.667, 15.103], [6.164, 9.183, 23.091], [9.664, 9.186, 23.08], [4.647, 7.662, 20.446], [3.473, 3.14, 16.989], [9.853, 9.06, 20.934], [4.415, 6.516, 24.19], [2.658, 7.814, 24.561], [9.657, 2.566, 24.572], [7.91, 7.771, 22.601], [2.079, 4.812, 19.338], [2.997, 1.223, 20.639], [9.666, 5.376, 24.613], [4.414, 5.045, 22.8], [9.388, 1.286, 20.448], [9.665, 7.817, 24.551], [4.374, 2.71, 20.486], [4.411, 2.518, 22.61], [2.663, 9.182, 23.086], [5.618, 2.995, 17.059], [5.808, 6.93, 18.06], [9.268, 4.167, 20.989], [6.233, 3.375, 20.985], [7.836, 5.815, 20.681], [9.666, 0.122, 24.611], [6.165, 5.37, 24.614], [3.395, 6.475, 19.336], [5.973, 6.195, 20.875], [8.053, 2.757, 20.263], [2.66, 0.12, 24.614], [5.924, 0.507, 16.554], [7.914, 5.049, 22.798], [0.917, 7.771, 22.597], [6.161, 2.562, 24.564], [9.663, 3.933, 23.094], [4.036, 3.885, 18.908], [4.436, 8.613, 15.976], [9.937, 0.748, 17.633], [10.204, 5.462, 14.887], [9.737, 5.754, 17.389], [7.971, 9.835, 18.36], [2.262, 5.231, 14.715], [7.081, 8.588, 16.336], [10.453, 8.436, 17.838], [7.804, 2.188, 13.466], [3.629, 9.152, 11.587], [8.38, 7.294, 19.566], [3.726, 0.129, 15.455], [6.304, 3.867, 14.289], [0.619, 9.682, 13.419], [6.187, 9.063, 20.991], [3.047, 1.174, 17.455], [3.287, 10.088, 13.396], [7.631, 4.608, 19.076]]}, "structure_after_r2SCAN": {"cell_angstrom": [10.5, 10.5, 30.0], "elements": "O Si O O O Si Si Si Si O O Si O O Si O O Si O O O Si O O O O O Si Si Si O O O O O Si O Si O Si O O O Si Si O O O Si Si O O Si O Si O O O O O O Si O O Si O O O O O O Si Hf O O Hf O Hf O Hf O O Hf O Hf O O O O O Hf Hf Hf O O Hf O O O Hf O Hf O Hf O O O O Hf Hf Hf Hf O Hf O O O Hf O O O O O Hf O Hf O O O O Hf O O O O Hf O O O O O Hf O O Ba O Ba O Ba Ba O O Dy O Dy Ba Ba O O O O", "tags": "00010110100001111010110111100011010001011100000110011110100001100101011122221121112222111111222122112222111122111222211221212211111221112122221111111111111111111", "positions_angstrom": [[9.705, 2.914, 5.46], [5.353, 4.503, 6.871], [2.316, 9.972, 5.985], [5.005, 4.241, 10.717], [0.91, 6.389, 7.801], [8.436, 5.692, 11.869], [6.504, 1.585, 17.658], [0.956, 6.766, 6.201], [9.828, 6.647, 14.073], [6.154, 0.969, 8.066], [7.594, 1.298, 5.898], [10.492, 2.656, 8.61], [0.578, 3.699, 7.515], [7.706, 9.039, 10.119], [4.001, 3.752, 9.519], [1.329, 6.825, 10.308], [2.037, 9.978, 10.518], [9.18, 1.547, 6.237], [5.154, 10.248, 10.36], [6.654, 5.392, 6.492], [1.447, 4.588, 11.864], [1.648, 8.585, 16.814], [1.204, 1.643, 8.988], [1.712, 9.873, 15.83], [7.171, 4.805, 11.422], [7.96, 2.025, 18.274], [9.499, 4.556, 12.181], [7.882, 5.614, 7.497], [3.874, 9.891, 6.521], [2.011, 6.292, 8.986], [8.331, 6.42, 13.312], [6.241, 6.63, 9.943], [5.508, 2.968, 6.354], [0.372, 6.936, 12.745], [10.183, 0.298, 5.887], [0.75, 9.684, 6.45], [4.953, 0.424, 5.819], [7.652, 7.458, 9.71], [9.308, 1.839, 7.835], [1.563, 6.284, 11.835], [10.015, 10.32, 10.058], [2.95, 6.925, 12.302], [0.666, 5.363, 5.378], [6.073, 1.426, 6.501], [3.725, 6.947, 6.684], [9.153, 5.271, 6.652], [5.13, 4.514, 8.492], [2.643, 4.682, 9.339], [0.108, 3.64, 11.522], [10.303, 4.247, 6.194], [4.221, 5.457, 6.226], [10.238, 3.52, 9.95], [0.998, 0.049, 9.441], [8.953, 10.289, 12.385], [6.37, 4.945, 9.969], [3.804, 10.355, 8.086], [10.354, 2.146, 12.173], [2.442, 7.147, 5.748], [4.506, 8.368, 6.447], [0.769, 9.697, 8.084], [0.193, 8.203, 5.984], [8.782, 1.494, 12.363], [8.038, 1.322, 10.858], [7.91, 7.113, 8.148], [4.909, 0.551, 9.035], [9.744, 8.013, 14.894], [7.689, 4.542, 8.718], [4.134, 2.147, 9.315], [3.37, 6.848, 8.28], [2.227, 7.192, 16.224], [8.756, 6.752, 10.683], [8.586, 10.264, 10.739], [1.334, 6.53, 24.084], [1.325, 2.528, 22.516], [1.334, 5.054, 22.7], [4.832, 1.276, 24.096], [1.25, 3.046, 19.269], [1.353, 8.346, 19.832], [3.083, 5.38, 24.516], [1.301, 1.647, 20.556], [2.781, 8.784, 18.01], [1.181, 6.359, 19.526], [6.581, 3.94, 22.99], [6.584, 0.128, 24.523], [1.33, 1.273, 24.096], [8.33, 10.307, 22.702], [5.542, 1.316, 19.014], [1.555, 0.022, 19.347], [3.142, 3.922, 20.945], [7.667, 5.246, 16.15], [4.287, 7.34, 17.262], [3.699, 10.45, 18.994], [8.332, 6.529, 24.087], [4.828, 7.777, 22.509], [1.332, 10.308, 22.695], [6.477, 5.024, 17.586], [3.08, 2.57, 24.47], [8.327, 2.53, 22.51], [4.658, 5.338, 16.435], [8.41, 9.199, 20.04], [6.584, 7.819, 24.464], [8.331, 1.278, 24.094], [4.833, 10.304, 22.707], [3.082, 3.938, 22.994], [2.225, 4.34, 17.238], [5.042, 8.963, 18.773], [3.172, 8.857, 20.726], [3.912, 2.683, 15.009], [6.581, 9.191, 22.992], [10.081, 9.194, 22.98], [5.046, 7.689, 20.348], [3.826, 3.146, 16.903], [10.268, 9.081, 20.848], [4.832, 6.524, 24.091], [3.075, 7.822, 24.461], [10.074, 2.574, 24.472], [8.327, 7.779, 22.502], [2.475, 4.832, 19.24], [3.395, 1.252, 20.548], [10.083, 5.385, 24.514], [4.831, 5.053, 22.701], [9.784, 1.308, 20.336], [10.082, 7.825, 24.451], [4.768, 2.738, 20.394], [4.828, 2.526, 22.511], [3.08, 9.19, 22.986], [5.972, 3.01, 16.965], [6.2, 6.953, 17.864], [9.668, 4.199, 20.882], [6.638, 3.391, 20.875], [8.231, 5.858, 20.602], [10.083, 0.13, 24.512], [6.582, 5.378, 24.515], [3.812, 6.493, 19.207], [6.363, 6.214, 20.744], [8.457, 2.794, 20.161], [3.077, 0.128, 24.515], [6.235, 0.528, 16.475], [8.331, 5.057, 22.699], [1.334, 7.779, 22.498], [6.579, 2.571, 24.465], [10.08, 3.942, 22.995], [4.417, 3.898, 18.797], [4.779, 8.624, 15.849], [10.325, 0.805, 17.555], [10.46, 5.405, 14.832], [10.069, 5.853, 17.345], [8.367, 9.89, 18.304], [2.539, 5.219, 14.663], [7.395, 8.659, 16.294], [10.858, 8.478, 17.799], [8.045, 2.08, 13.594], [3.726, 9.108, 11.529], [8.757, 7.341, 19.487], [4.039, 0.122, 15.375], [6.462, 3.821, 14.316], [0.83, 9.609, 13.417], [6.586, 9.087, 20.896], [3.418, 1.176, 17.354], [3.46, 10.048, 13.325], [8.028, 4.658, 18.979]]}, "notes_on_the_results": {"known_limit": "Where our DFT code holds a lanthanide's 4f shell in the core, it uses pslibrary's PAW files with an added f projector. That projector was set by agreement with VASP, so a repeat in VASP isn't wholly independent. "}, "run_times": ["melt and quench of 2 cells with the learned potential PET-MAD, 64 runs (161 atoms): 2,192 to 5,043 s each on 4 vCPUs (AMD EPYC, Intel Xeon).", "r²SCAN relaxation in our DFT code, 128 runs (161 atoms): 113 to 1,314 s each on 16 vCPUs (AMD EPYC, Intel Xeon).", "HSE06 single point in our DFT code, 4 runs (161 atoms): 537 to 1,134 s each on 16 vCPUs (AMD EPYC, Intel Xeon)."]}